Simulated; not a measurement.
{"formula": "Ti5Si3", "space_group": "P6_3/mcm", "property": "the elastic constants, and the bulk, shear and Young's moduli", "method": {"name": "small strains, starting from the crystal as relaxed in rVV10", "program": "VASP 6.6.1", "run_in": "rVV10", "as_run": ["VASP strained the relaxed crystal, in rVV10."], "in_general": "The cell is strained slightly along each independent direction, its atoms are relaxed, and the elastic constants are read from the stresses, in the ground state's own method and magnetic order. The moduli are Hill's means for a dense polycrystal at 0 K. They say how a perfect crystal gives at first, and nothing of when it yields or breaks. Our DFT code, VASP or ABINIT gives the forces and stresses, and our own scripts fit the constants to them. Outside our DFT code they also relax the atoms, and they correct VASP's stress for its cutoff."}, "notes": ["VASP strained the relaxed crystal, in rVV10."], "structure": {"cell": {"a": 7.477, "c": 5.134}, "sites": [["Ti", "4d", "1/3", "2/3", 0], ["Ti", "6g", 0.2496, 0, 0.25], ["Si", "6g", 0.6079, 0, 0.25]], "relaxed_in": "rVV10", "starting_structure": "a measured one from the Crystallography Open Database"}, "values": {"bulk_modulus_in_GPa": 140, "shear_modulus_in_GPa": 93, "Young's_modulus_in_GPa": 228}, "notes_on_the_results": {"notes": ["Elastic constants in GPa (atoms relaxed under strains of about 2%, x along a and y in the plane of a and b): C₁₁ = 279, C₁₂ = 112, C₁₃ = 53.1, C₃₃ = 269, C₄₄ = 90.7.", "A polycrystal, by Hill's mean: bulk modulus 140 GPa, shear modulus 92.8 GPa, Young's modulus 228 GPa, Poisson's ratio 0.23."]}, "run_times": {"this_calculation": ["The learned potential PET-OMat, finite-difference Hessian to precondition DFT's relaxation, 4 runs (16 atoms): 8 to 9 s each on 4 vCPUs (AMD EPYC), summing to 34 s.", "VASP, rVV10 relaxation in a fixed cell for the elastic constants, 4 runs (16 atoms, 704 k-points, 3 steps): 6.3 to 25 min each on 32 vCPUs (AMD EPYC), summing to 61 min.", "Together these used 33 vCPU-hours."]}}